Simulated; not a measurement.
{"formula": "CaAu3Ga4", "space_group": "P4/mmm", "property": "optical response and colour of a metal", "method": {"name": "r²SCAN", "program": "dft", "known_error": "In our tests on 21 metals, its reflectance near 633 nm missed the measured one by 4 percentage points in the median, but by 19 to 28 in copper, TiN and AuAl₂, and in an earlier test by 38 in VN."}, "notes": ["The spectrum is that of independent particles, without local fields or spin–orbit coupling. The free electrons' damping isn't calculated, but taken as 0.1 eV. The transitions between bands are smeared by 0.1 eV, and their lifetimes, which would smooth peaks and dips, are left out.", "A reflectance is a flat surface's at normal incidence, and the colour is that of its mirror reflection in daylight. They and ε are means over polarisations. The film is free-standing and has that mean ε, and the sunlight is AM1.5G. The sphere is far smaller than the wavelength, and a value for a range is a mean over photon energy.", "r²SCAN puts the filled d bands of Au too high, so any transitions from them begin too low, in a true metal by some tenths of an eV.", "The lowest plasmon is taken as the first energy at which ε₁ rises through zero with an ε₂ under 2, or under 5 if that zero is sharp. The strongest peak of energy loss can lie far higher. Over 8 eV ε₁ often grazes zero, so the plasmon can be many eV wide, and another zero could have counted. Its energy hasn't been tested against measurement."], "structure": {"cell": {"a": 4.24, "c": 8.86}, "sites": [["Ca", "1a", 0, 0, 0], ["Au", "1b", 0, 0, 0.5], ["Au", "2h", 0.5, 0.5, 0.1538], ["Ga", "4i", 0, 0.5, 0.3245]], "relaxed_in": "r²SCAN", "starting_structure": "a calculated one from the Alexandria database"}, "values": {"unscreened_plasma_energy_of_free_electrons_eV": 6.5, "least_unscreened_plasma_energy_over_polarisations_eV": 5.21, "polarisation_of_plasmon_and_onset": "across c", "lowest_plasmon_eV": 12.38, "interband_onset_eV": null, "reflectance_percent": {"450 nm": 64, "550 nm": 63, "633 nm": 66, "650 nm": 69}, "permittivity_at_633_nm": {"ε1": -10, "ε2": 14}, "interband_ε2": {"0.5 eV": 49, "0.75 eV": 53, "1 eV": 41, "1.25 eV": 31, "1.5 eV": 22, "2 eV": 14, "3 eV": 9.9, "5 eV": 4.6}, "plasmonic_quality_−ε1/ε2_at_633_nm": 0.74, "colour_CIELAB": {"L*": 84, "a*": 1, "b*": 0, "C*": 1}, "sunlight_absorbed_by_an_opaque_piece_percent": 27, "daylight_through_a_10_nm_film_percent": 26, "width_of_hyperbolic_range_eV": 0.0, "absorption_of_a_small_sphere_in_water_um2_per_um3": {"400 to 700 nm": 17, "700 to 1350 nm": 3.3}, "mean_interband_ε2_from_800_to_2500_nm": 39}, "ground_state": {"method": "r²SCAN", "program": "dft", "energy_above_hull_meV_per_atom": 9, "magnetic_order": "none"}, "notes_on_the_results": {"notes": ["The free electrons' plasma energy is 6.50 eV (7.1 across c and 5.2 along c). The plasmon is given for light polarised across c, where the crystal conducts best. With the transitions between bands, the lowest plasmon lies at 12.38 eV, where that polarisation's ε₁ rises through zero and ε₂, with the free electrons' part, is 1.2.", "For light polarised across c, the ε₂ of the transitions between bands is already over 1 at 0.3 eV, the lowest energy that is looked at, so no onset is given. A clear window, in which it stays under 1 just above the plasmon, is looked for only where the plasmon lies under 5 eV.", "At 633 nm, by axis, ε is −8.1 + 15i across c and −15 + 13i along c. Depending on the polarisation, it reflects 62% across c and 74% along c, a contrast of 12 points.", "The absorption of a small sphere of it in water has no strong, clear peak between 0.5 and 5 eV, but rises to 112 μm² per μm³ by 5 eV. The sphere's plasmon needs ε₁ near −3.5 and a small ε₂."]}, "run_times": {"this_property": ["r²SCAN single point with independent-particle optics (8 atoms, 384 k-points, 192-point k-mesh for the optics, 114 bands, k·p interpolation between the k-points): 56 s on 4 vCPUs (AMD EPYC)."]}}